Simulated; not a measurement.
{"formula": "CaPt4Au", "space_group": "F-43m", "property": "relaxed structure and formation energy", "method": {"name": "r²SCAN", "program": "our DFT code", "known_error": "On alloys and other crystals with few anions or none in our tests, it missed measured formation enthalpies by 0.05 eV per atom and volumes by 1.5% on average. Its competing phases and elements may have used any of our builds. Put on one zero, their energies agreed within 0.13 meV per atom in nine of ten, but about one magnetic run in fifty ended in another state."}, "notes": ["A learned potential took the relaxation's first steps, and DFT finished it. No distortion of lower symmetry was looked for, except any that an order of spins or orbitals brings, so the crystal may be unstable against one.", "The values with spin–orbit coupling rest on a further run, with no atom moved. All the others leave it out. In our tests on six compounds, our DFT code and VASP differed by 0.01 eV per atom on average in the coupling's effect on the formation energy.", "The hull is built from a list of measured and predicted phases of these elements, in the same method. Most of those were relaxed by a learned potential and then loosely by DFT, which in a few left the potential's cell as it was.", "In our tests the cohesive energies of 22 transition metals missed by 0.4 eV per atom on average, and a compound carries its elements' errors in proportion.", "The states at the Fermi level are averaged over about 0.1 eV.", "The formation energy is relative to fcc Ca, fcc Pt and fcc Au.", "Our list of phases has no other structure of this formula, so none was compared."], "caution": "Some of these results are doubtful; see the notes after them.", "structure": {"cell": {"a": 7.528}, "sites": [["Ca", "4a", 0, 0, 0], ["Pt", "16e", 0.6247, 0.6247, 0.6247], ["Au", "4c", 0.25, 0.25, 0.25]], "relaxed_in": "r²SCAN", "before_relaxation": {"source": "a calculated one from the Alexandria database", "space_group": "F-43m", "cell": {"a": 7.587}, "sites": [["Ca", "4a", 0, 0, 0], ["Pt", "16e", 0.6248, 0.6248, 0.6248], ["Au", "4c", 0.25, 0.25, 0.25]]}}, "values": {"formation_energy_eV_per_atom": -0.53, "energy_above_hull_meV_per_atom": 41, "cohesive_energy_eV_per_atom": 5.23, "band_gap_eV": 0.0, "states_at_fermi_level_per_eV_per_atom": 0.94, "unenhanced_sommerfeld_coefficient_mJ_per_K2_per_mol_of_atoms": 2.22, "density_g_per_cm3": 15.84, "volume_Å3_per_atom": 17.77, "magnetic_order": "none", "formation_energy_with_spin_orbit_eV_per_atom": -0.504, "band_gap_with_spin_orbit_eV": 0.0, "states_at_fermi_level_with_spin_orbit_per_eV_per_atom": 0.74, "dimensions_of_bonding": 3, "is_polar": false, "nearest_neighbours_Å": {"Pt–Pt": 2.66, "Ca–Pt": 3.12, "Pt–Au": 3.12}, "neighbours": {"Ca": "12 Pt at 3.12 Å and 4 Au at 3.26 Å", "Pt": "6 Pt (3 at 2.66 and 3 at 2.67 Å), 3 Au at 3.12 Å and 3 Ca at 3.12 Å [icosahedron]", "Au": "12 Pt at 3.12 Å and 4 Ca at 3.26 Å"}, "lowest_mixture_of_other_formulas": [{"formula": "Ca2Pt7", "space_group": "R-3m", "share_of_atoms": 0.5, "formation_energy_eV_per_atom": -0.75, "structure_is_by_analogy": true}, {"formula": "CaPt5", "space_group": "P6/mmm", "share_of_atoms": 0.333, "formation_energy_eV_per_atom": -0.589, "structure_is_from": "the Materials Project"}, {"formula": "Au", "share_of_atoms": 0.167}], "energy_above_that_mixture_meV_per_atom": 41}, "notes_on_the_results": {"notes": ["No lower state came from starting with parallel or opposed spins.", "Spin–orbit coupling's change in the states at the Fermi level is so large that it may come from a sharp peak in the density of states, and is then unreliable."]}, "run_times": {"relaxation_and_ground_state": ["The learned potential PET-MAD, first guess at the structure, which DFT may not use (6 atoms): 11 s on 4 vCPUs (AMD EPYC).", "Our DFT code, r²SCAN single point, 11 runs: from 5 s (6 atoms, 7×7×7 k-mesh, light settings) to 35 s (12 atoms, 256 k-points, spin-polarised, light settings) on 4 vCPUs (AMD EPYC), summing to 2.8 min.", "Our DFT code, r²SCAN single point (12 atoms, 216 k-points, spin-polarised, light settings): 15 s on 16 vCPUs (AMD EPYC).", "Our DFT code, r²SCAN relaxation (6 atoms, 7×7×7 k-mesh, 4 steps): 10 s on 4 vCPUs (AMD EPYC).", "Our DFT code, r²SCAN single point with band energies (6 atoms, 432 k-points, bands at 83 k-points): 17 s on 4 vCPUs (AMD EPYC).", "Our DFT code, r²SCAN single point with density of states (6 atoms, 6×6×6 k-mesh, 12×12×12 k-mesh for the density of states): 15 s on 4 vCPUs (AMD EPYC).", "Our DFT code, r²SCAN+SOC single point with density of states (6 atoms, 6×6×6 k-mesh, 12×12×12 k-mesh for the density of states): 13 s on 16 vCPUs (AMD EPYC).", "Together these used 22 vCPU-minutes."]}}